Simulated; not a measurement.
{"title": "A matched pair for the selective deposition of Ru: Ru(tmm)(CO)₃, with hexyne as the inhibitor, on oxidised Mo and on SiO₂", "precursor": "Ru(tmm)(CO)₃ [tricarbonyl(trimethylenemethane)ruthenium]", "inhibitor": "hexyne [3-hexyne]", "co-reactant": "H₂ [hydrogen]", "series": ["Selective deposition: Ru(tmm)(CO)₃ [tricarbonyl(trimethylenemethane)ruthenium], after hexyne [3-hexyne], on two surfaces. The first is each member in turn, and the second is amorphous SiO₂ with 4.1 OH per nm²", "Selective deposition: Ru(tmm)(CO)₃ [tricarbonyl(trimethylenemethane)ruthenium], after each inhibitor, on two surfaces. The first is amorphous MoO₃ with 4.1 OH per nm² (a model of molybdenum's native oxide), and the second is amorphous SiO₂ with 4.1 OH per nm²"], "method": "Plane-wave PAW DFT, on periodic slabs. Learned potentials quenched any glass and proposed the poses and paths, and r²SCAN+rVV10 refined the lowest, so it gives the structures, bond lengths and charges. The other functionals' energies are single points on those structures, with hybrids only where the slab has a gap. A lower pose or path may exist, and only a few sorts of first reaction were searched. On a layer those were up to three sorts at what is left of the surface, and one attack on the inhibitor.", "known_errors": "Such calculations failed our test of whether they predict a measured selectivity. A kinetic rule, which we fixed beforehand, turned their energies into a call of growth on one surface, on the other, or with no selectivity. It was right for 22 of 50 published cases (44%), where always saying “no selectivity” is right for 25. Of the 25 selective cases it got 6 and had 3 backwards, and it called 9 of the other 25 selective. Where all the functionals agreed it was right for 19 of 38. On 24 further cases it got 11, as does that same guess. This tests the slabs, the energies and that rule together, and says nothing of any one energy's accuracy. The simpler comparisons of rates that are given here weren't tested themselves, and neither they nor the methods' agreement should be read as a forecast of whether or where a film grows. Each surface is one small, ideal patch, which is taken to stay as it is. A rate is that of the most reactive site that was found, however scarce, so a face with few such sites can seem as reactive as one with many. Steps, grain boundaries, dirt, later reactions, the precursor's decomposition in the gas and the growth of nuclei are left out, so a ratio of first steps' rates isn't a film's selectivity. This method's transition states missed our check against measurements: r²SCAN+rVV10 put 18 of 19, mostly of small molecules on silicon and metals, lower against the gas than experiments do, and was off by 0.38 eV on average (76% of their mean size, or 3.7 decades in a rate at 250 °C), and rev-vdW-DF2 by 0.30 eV (59%). A second check judged r²SCAN+rVV10's mean errors by pass marks that we fixed beforehand. Its measurements are mostly of small molecules, and its desorptions mostly of weakly bound ones, near 200 K. The 55 free-energy barriers to desorption from metals were 22% off, mostly too high, which passes, but is no better than guessing one value for all (rev-vdW-DF2 was 30% off, mostly too low, and misses). Without Au and Ag r²SCAN+rVV10's error is 32%, which would miss. The 31 on bare oxides and graphite were 18% off, which passes (rev-vdW-DF2 was 29% off, and misses). The 20 prefactors of desorption were 1.5 decades off, mostly too high, which only just passes, but is no better than guessing one value for all. The 16 free-energy barriers to a first reaction on metals were 26% off, mostly too low, which misses (rev-vdW-DF2 was 26% off, mostly too low, and misses). The 14 free-energy barriers to a layer's decomposition on metals were 51% off, mostly too high, which misses, and is no better than guessing one value for all (rev-vdW-DF2 was 50% off, and misses). The worst was four times too high, in a perfect layer that left its fragments no free site, and 3 more layers gave no value. The 10 chances that a precursor reacts at a collision were 4.2 decades off, too high in 8, which misses, and is no better than guessing one value for all (rev-vdW-DF2 was 4.0 decades off, too high in 8, and misses). About half of those references are our estimates from the dose that saturates a face, whereas the calculation is for its best site. The 12 chances that H₂ or CH₄ reacts at a collision with a metal were 1.6 decades off, too high in 12, which passes (rev-vdW-DF2 was 1.0 decades off, too high in 10, and passes). The 43 full layers' densities were 27% off, which misses. On metals the outcome was right for 42 of 43 molecules that react on heating, and 18 of 27 that leave whole, which misses. Another 5 of its slowest cases hadn't ended. No rate was checked for a precursor of Mo, Ru or Hf, on a native oxide, or for any precursor on a layer. The SiO₂ slab isn't in its lowest form. The values here count from the slab as it was prepared, unless they say otherwise.", "definitions": "Energies are electronic ones, in eV, with no zero-point term. A binding energy, a top and a reaction energy count from the surface and the molecule apart, and are negative where they lie lower. A reaction's top is its highest saddle, or what stands in for one, and its products may lie higher still. Its barrier is that top above the whole molecule's bound state, as it's given. No barrier was searched between that state and the gas or a path's start, so the desorption barrier is taken as the binding's size. A reaction's values are those of the site where its path was followed, and its product may lie lower at another. A table of the fastest reaction's rates takes each method's own fastest at each temperature. But on a layer each reaction's way in from the gas was followed too, and gives the top where it's the harder step. A layer's loss counts from the intact layer, with any co-reactant apart. It's that of one of the better-held molecules, so a weaker one may go sooner, and the last ones later. A method that has no value for it is given r²SCAN+rVV10's in the fates. Those and the uptakes are a freshly dosed layer's, before any co-reactant. A star marks what is bound to the surface, and ·H a molecule or ligand that has taken up a hydrogen.", "rates": {"about": "Rates are by transition-state theory, from each named method's energies on r²SCAN+rVV10's structures, with a value for each temperature. The spread is the range of the methods' logarithms. rev-vdW-DF2 and optB88-vdW are close kin, so their agreement shows little. Gases are ideal, with their translation, rigid rotation, symmetry number and spin. Calculated vibrations are r²SCAN+rVV10's harmonic ones, of the whole molecule and of the surface's light atoms that it engages. A small imaginary one counts as real, and any under 50 cm⁻¹ is raised to that. Estimated vibrations come from a rule of ours, which turns a gas's rigid motions into soft vibrations and is fitted to calculated ones, so their prefactors are only typical ones. On 919 calculated states, most of them outside that fit, it misses the free energy's thermal part by 12% on average (about 13-fold in a rate at 280 °C), and by far more with bulky ligands, so it's shifted to match a like calculated state where there is one. For a bulky precursor that is bonded or reacting on an insulator's layer, that shift instead comes from fits of ours to how tightly its structure is held, made on about 4,000 calculated states. With each face left out in turn, they miss those states' thermal part by 5% on average (about threefold in a rate at 250 °C). They're less sure in the most crowded states, and at a top that is no saddle. Every site is taken to cover 0.2 nm², to match the calculated one, to ignore its neighbours and to trap each molecule that strikes it while it's empty. Desorption follows from that by detailed balance. “At once” marks a constant over kT/h, about 10¹³ s⁻¹, where this theory fails and no spread is given. A reaction's rate is how fast an unreacted site is converted for good, if that were its only reaction. A product can fall back until its by-product leaves, or until a further step uses it up, which is assumed to take a second. Only the time that a site spends unreacted is counted, so a rate can exceed that step's. A layer's group that leaves as a molecule counts as lost only once it's in the gas. The rate includes the wait for a molecule, so it can't exceed the collisions, and methods that all reach that limit may still differ on the barrier. Tunnelling, other conformers and a weakly bound molecule's free gliding are left out, so the spread isn't the whole error. These are single steps on an ideal face, and not rates of growth.", "celsius": [150, 250, 350], "pressures_Pa": {"precursor": 10, "inhibitor": 100, "co-reactant": 100}}, "surfaces": {"oxidised Mo": {"is": "amorphous MoO₃ with 4.1 OH per nm² (a model of molybdenum's native oxide)", "note": "This is one patch of 1.5 nm² of one glass, whose sites differ from each other and from other patches'. It has a hollow about 5 Å deep. All of its Mo is Mo(VI), where a real native oxide has lower oxides and the metal beneath it, which can take or give electrons.", "slab's_band_edges_from_the_vacuum_eV": {"r²SCAN+rVV10": {"highest_filled": -8.36, "lowest_empty": -6.07}, "HSE06-D3(BJ)": {"highest_filled": -9.15, "lowest_empty": -5.84}}}, "SiO₂": {"is": "amorphous SiO₂ with 4.1 OH per nm²", "note": "This is one patch of 1.5 nm² of one glass, whose sites differ from each other and from other patches'. It has strained small rings, and hollows about 5 Å deep.", "its_form_here": "These are the values of another form of the surface, 0.02 eV below the prepared one in r²SCAN+rVV10, to which it relaxed once a molecule was taken off.", "slab's_band_edges_from_the_vacuum_eV": {"r²SCAN+rVV10": {"highest_filled": -7.92, "lowest_empty": -1.73}, "HSE06-D3(BJ)": {"highest_filled": -8.86, "lowest_empty": -1.55}}}}, "precursor_on_the_clean_surfaces": {"oxidised Mo": {"doubts": ["Some of these results are doubtful; see the notes after them."], "whole_molecule": {"shortest_distances_Å": {"its O to the face's H": 2.04}, "bader_charge_of_the_bound_molecule_e": 0.03, "binding_energy_eV": {"r²SCAN+rVV10": -0.77, "rev-vdW-DF2": -0.65, "optB88-vdW": -0.91, "HSE06-D3(BJ)": -0.72, "spread": "0.26 eV (34%)"}, "vibrations": "calculated", "desorption": {"log10_prefactor_per_second_at_250_C": 17.3, "log10_rate_constant_per_second": {"r²SCAN+rVV10": [9.4, 10.9, 11.9], "rev-vdW-DF2": [10.8, 12.0, 12.9], "optB88-vdW": [7.7, 9.6, 10.8], "HSE06-D3(BJ)": [10.0, 11.4, 12.4], "spread": [3.1, 2.1]}}}, "fastest_reaction_by_r²SCAN+rVV10_at_250_C": {"equation": "O–H* + Ru(tmm)(CO)₃ → O–Ru(CO)₃(tmm·H)*", "doubts": ["Some of these results are doubtful; see the notes after them."], "sort": "addition of the face's O–H to its tmm ligand and its Ru", "lengths_at_its_top_Å": {"O–H, parting": 1.34, "H–C, forming": 1.38, "Ru–O, forming": 3.14}, "bader_charge_of_the_gas's_atoms_at_its_end_e": 0.81, "barrier_eV": {"r²SCAN+rVV10": 0.82, "rev-vdW-DF2": 0.84, "optB88-vdW": 0.91, "HSE06-D3(BJ)": 0.7, "spread": "0.21 eV (26%)"}, "top_eV": {"r²SCAN+rVV10": 0.05, "rev-vdW-DF2": 0.18, "optB88-vdW": 0.0, "HSE06-D3(BJ)": -0.02, "ωB97M-V": 0.07, "spread": "0.20 eV"}, "reaction_energy_eV": {"r²SCAN+rVV10": -1.53, "rev-vdW-DF2": -1.27, "optB88-vdW": -1.55, "HSE06-D3(BJ)": -1.53, "ωB97M-V": -1.63, "spread": "0.36 eV (24%)"}, "vibrations": "calculated", "log10_prefactor_per_second_at_250_C": 12.9, "notes_on_the_results": {"doubts": ["Its reaction energy is that of a lower form of the product, to which no way was calculated."]}}, "log10_rate_of_the_fastest_reaction_per_site_per_second": {"r²SCAN+rVV10": [-1.0, -1.0, -2.3], "rev-vdW-DF2": [-2.5, -2.8, -4.4], "optB88-vdW": [-0.3, -0.5, -2.2], "HSE06-D3(BJ)": [-0.2, -0.5, -2.3], "spread": [2.3, 2.3, 2.2]}, "other_reactions": [{"equation": "Ru(tmm)(CO)₃ → C₇H₅O₃Ru* + H*, by C–H scission", "r²SCAN+rVV10": {"reaction_energy_eV": -1.22}, "notes_on_the_results": {"doubts": ["No path was found."]}}, {"equation": "Ru(tmm)(CO)₃ → Ru(tmm)(CO)₂* + CO", "doubts": ["Its top is the highest structure on the lowest way through all that DFT's search calculated, and may be no true saddle."], "r²SCAN+rVV10": {"top_eV": 0.79, "reaction_energy_with_the_by_product_in_the_gas_eV": 0.41}}], "notes_on_the_results": {"doubts": ["D3's coefficients for Mo switch near these structures, by a step of about 0.18 eV for each such atom, so HSE06-D3(BJ)'s values are less sure."]}}, "SiO₂": {"cell": "1.45 nm², 101 atoms before the gas, 1×1 k-points and 540 eV", "whole_molecule": {"shortest_distances_Å": {"its O to the face's H": 2.04}, "bader_charge_of_the_bound_molecule_e": 0.04, "binding_energy_eV": {"r²SCAN+rVV10": -0.86, "rev-vdW-DF2": -0.73, "optB88-vdW": -1.06, "HSE06-D3(BJ)": -0.93, "ωB97M-V": -0.89, "spread": "0.33 eV (38%)"}, "vibrations": "calculated", "desorption": {"log10_prefactor_per_second_at_250_C": 17.6, "log10_rate_constant_per_second": {"r²SCAN+rVV10": [8.8, 10.5, 11.6], "rev-vdW-DF2": [10.3, 11.7, 12.7], "optB88-vdW": [6.3, 8.5, 9.9], "HSE06-D3(BJ)": [7.9, 9.8, 11.0], "ωB97M-V": [8.4, 10.2, 11.4], "spread": [4.0, 3.2, 2.8]}}}, "fastest_reaction_by_r²SCAN+rVV10_at_250_C": {"equation": "O–H* + Ru(tmm)(CO)₃ → O–Ru(CO)₃(tmm·H)*", "doubts": ["Some of these results are doubtful; see the notes after them."], "sort": "addition of the face's O–H to its tmm ligand and its Ru", "lengths_at_its_top_Å": {"O–H, parting": 1.51, "H–C, forming": 1.3, "Ru–O, forming": 3.41}, "bader_charge_of_the_gas's_atoms_at_its_end_e": 0.73, "barrier_eV": {"r²SCAN+rVV10": 1.03, "rev-vdW-DF2": 0.96, "optB88-vdW": 0.96, "HSE06-D3(BJ)": 1.05, "ωB97M-V": 1.02, "spread": "0.09 eV (9%)"}, "top_eV": {"r²SCAN+rVV10": 0.17, "rev-vdW-DF2": 0.24, "optB88-vdW": -0.1, "HSE06-D3(BJ)": 0.12, "ωB97M-V": 0.13, "spread": "0.34 eV (200%)"}, "reaction_energy_eV": {"r²SCAN+rVV10": -1.23, "rev-vdW-DF2": -1.05, "optB88-vdW": -1.39, "HSE06-D3(BJ)": -1.19, "ωB97M-V": -1.33, "spread": "0.34 eV (28%)"}, "vibrations": "calculated", "log10_prefactor_per_second_at_250_C": 12.0, "notes_on_the_results": {"doubts": ["By r²SCAN+rVV10 at 250 °C its product mostly falls back, so its rate rests on the assumed further step, and would be higher if that is quicker.", "Its reaction energy is that of a lower form of the product, to which no way was calculated."]}}, "log10_rate_of_the_fastest_reaction_per_site_per_second": {"r²SCAN+rVV10": [-3.4, -3.8, -5.5], "rev-vdW-DF2": [-4.3, -5.5, -6.9], "optB88-vdW": [-0.3, -2.2, -4.2], "HSE06-D3(BJ)": [-2.8, -4.1, -5.8], "ωB97M-V": [-3.0, -3.0, -4.6], "spread": [4.0, 3.3, 2.7]}, "other_reactions": [{"equation": "Ru(tmm)(CO)₃ → Ru(tmm)(CO)₂* + CO", "doubts": ["Some of these results are doubtful; see the notes after them."], "r²SCAN+rVV10": {"reaction_energy_with_the_by_product_in_the_gas_eV": 0.93}, "notes_on_the_results": {"doubts": ["Its saddle is very loose, or another motion's."]}}]}}, "inhibitor_layers": {"oxidised Mo": {"form": "a layer of C₆H₁₁ from hexyne, held by C–O bonds, in place of some of the face's H (hexyne + H* → C₆H₁₁*)", "doubts": ["Some of these results are doubtful; see the notes after them."], "molecules_in_the_cell": 4, "molecules_per_nm2": 2.7, "height_Å": 3.5, "bonds_to_the_face": {"C–O": {"for_each_molecule": 1.0, "mean_Å": 1.37}}, "share_of_the_face_hidden_from_above": 0.85, "widest_opening_from_above_Å": 2.0, "widest_opening_with_one_missing_Å": 3.8, "face's_protons_left_in_the_cell": {"O–H": 2}, "energy_of_adding_the_first_eV": {"r²SCAN+rVV10": -1.92, "rev-vdW-DF2": -1.86, "optB88-vdW": -2.07, "HSE06-D3(BJ)": -1.84, "spread": "0.23 eV (12%)"}, "loss_by_heat": {"equation": "C₆H₁₁O* + H* → C₆H₁₂O", "doubts": ["The C₆H₁₂O that leaves is the enol. The ketone wasn't searched, and may leave sooner.", "Some of these results are doubtful; see the notes after them."], "top_eV": {"r²SCAN+rVV10": 1.31, "rev-vdW-DF2": 1.2, "optB88-vdW": 1.27, "HSE06-D3(BJ)": 1.33, "spread": "0.13 eV (10%)"}, "note": "In r²SCAN+rVV10 its top is crossed far faster than this, and the rate is set by the escape of what leaves.", "reaction_energy_with_the_by_product_adsorbed_eV": {"r²SCAN+rVV10": 0.85, "rev-vdW-DF2": 0.8, "optB88-vdW": 0.81, "HSE06-D3(BJ)": 0.87, "spread": "0.07 eV (8%)"}, "reaction_energy_with_the_by_product_in_the_gas_eV": {"r²SCAN+rVV10": 2.72, "rev-vdW-DF2": 2.47, "optB88-vdW": 2.89, "HSE06-D3(BJ)": 2.52, "spread": "0.42 eV (15%)"}, "vibrations": "calculated", "log10_rate_per_molecule_per_second": {"r²SCAN+rVV10": [-12.3, -6.3, -2.3], "rev-vdW-DF2": [-9.4, -3.9, -0.3], "optB88-vdW": [-14.3, -8.0, -3.7], "HSE06-D3(BJ)": [-10.0, -4.4, -0.7], "spread": [4.9, 4.1, 3.4]}, "notes_on_the_results": {"doubts": ["D3's coefficients for Mo switch near these structures, by a step of about 0.17 eV for each such atom, so HSE06-D3(BJ)'s values are less sure.", "The step C₆H₁₁O* + H* → C₆H₁₂O uses up a cell's 2 remaining acidic H, so by itself it can take at most 2 of its 4 molecules, and only thins the layer.", "The layer is crowded, in that its weakest molecule gains 0.3 eV less than a lone one in r²SCAN+rVV10. Any one molecule's loss can relieve that, so a fast loss may only thin the layer."]}}, "loss_by_H₂": {"equation": "C₆H₁₁* + H₂ → C₆H₁₂ + H*", "doubts": ["The C₆H₁₂O that leaves is the enol. The ketone wasn't searched, and may leave sooner.", "Some of these results are doubtful; see the notes after them."], "top_eV": {"r²SCAN+rVV10": 1.64, "rev-vdW-DF2": 1.65, "optB88-vdW": 1.57, "HSE06-D3(BJ)": 1.63, "spread": "0.08 eV (5%)"}, "reaction_energy_with_the_by_product_in_the_gas_eV": {"r²SCAN+rVV10": -0.11, "rev-vdW-DF2": -0.05, "optB88-vdW": 0.18, "HSE06-D3(BJ)": -0.22, "spread": "0.40 eV (364%)"}, "vibrations": "calculated", "log10_rate_per_molecule_per_second": {"r²SCAN+rVV10": [-15.6, -11.8, -9.2], "rev-vdW-DF2": [-15.9, -12.0, -9.3], "optB88-vdW": [-14.8, -11.1, -8.6], "HSE06-D3(BJ)": [-15.6, -11.7, -9.1], "spread": [1.1, 0.9, 0.7]}, "notes_on_the_results": {"doubts": ["D3's coefficients for Mo switch near these structures, by a step of about 0.17 eV for each such atom, so HSE06-D3(BJ)'s values are less sure.", "The layer is crowded, in that its weakest molecule gains 0.3 eV less than a lone one in r²SCAN+rVV10. Any one molecule's loss can relieve that, so a fast loss may only thin the layer."]}}, "notes_on_the_results": {"doubts": ["D3's coefficients for Mo switch near these structures, by a step of about 0.18 eV for each such atom, so HSE06-D3(BJ)'s values are less sure."]}}, "SiO₂": {"form": "a layer of C₆H₁₁ from hexyne, held by C–O bonds, in place of some of the face's H (hexyne + H* → C₆H₁₁*)", "doubts": ["Some of these results are doubtful; see the notes after them."], "molecules_in_the_cell": 5, "molecules_per_nm2": 3.4, "height_Å": 4.4, "bonds_to_the_face": {"C–O": {"for_each_molecule": 1.0, "mean_Å": 1.39}}, "share_of_the_face_hidden_from_above": 0.94, "widest_opening_from_above_Å": 1.2, "widest_opening_with_one_missing_Å": 4.1, "face's_protons_left_in_the_cell": {"O–H": 1}, "energy_of_adding_the_first_eV": {"r²SCAN+rVV10": -1.68, "rev-vdW-DF2": -1.61, "optB88-vdW": -1.79, "HSE06-D3(BJ)": -1.78, "ωB97M-V": -1.64, "spread": "0.18 eV (11%)"}, "notes_on_the_results": {"doubts": ["By r²SCAN+rVV10 this form wouldn't be taken up in 100 s at 100 Pa and then stay for a second, between 100 and 300 °C, so the layer may not form.", "The layer with a hole lies 0.3 eV above the best packing of as many molecules, and one of its face's atoms is 1.6 Å from its place on the clean face. So the hole may be more reactive than a site that was never filled."]}}}, "precursor_on_a_full_layer": {"oxidised Mo": {"note": "These take the layer as given, though r²SCAN+rVV10 doesn't show it to stay at 150 °C.", "doubts": ["Some of these results are doubtful; see the notes after them."], "not_searched": ["No attack on the inhibitor was searched, since none of the usual sorts suits it and this precursor.", "The clean face's reaction Ru(tmm)(CO)₃ → C₇H₅O₃Ru* + H*, by C–H scission wasn't searched here."], "whole_molecule": {"shortest_distances_Å": {"its H to the face's O": 2.33}, "height_of_its_Ru_above_the_undisturbed_layer's_highest_heavy_atom_Å": 1.1, "bader_charge_of_the_bound_molecule_e": -0.01, "binding_energy_eV": {"r²SCAN+rVV10": -0.54, "rev-vdW-DF2": -0.47, "optB88-vdW": -0.71, "HSE06-D3(BJ)": -0.56, "spread": "0.24 eV (44%)"}, "vibrations": "estimated", "desorption": {"log10_rate_constant_per_second": {"r²SCAN+rVV10": [12.5, "at once", "at once"], "rev-vdW-DF2": ["at once", "at once", "at once"], "optB88-vdW": [10.5, 11.8, 12.7], "HSE06-D3(BJ)": [12.3, "at once", "at once"]}}}, "fastest_reaction_by_r²SCAN+rVV10_at_250_C": {"equation": "Ru(tmm)(CO)₃ → Ru(tmm)(CO)₂* + CO", "doubts": ["Some of these results are doubtful; see the notes after them."], "sort": "loss of its CO to the gas", "lengths_at_its_top_Å": {"Ru–C, parting": 2.74, "Ru–O, forming": 2.47}, "barrier_eV": {"r²SCAN+rVV10": 1.94, "rev-vdW-DF2": 2.03, "optB88-vdW": 1.87, "HSE06-D3(BJ)": 2.13, "spread": "0.26 eV (13%)"}, "top_eV": {"r²SCAN+rVV10": 1.41, "rev-vdW-DF2": 1.55, "optB88-vdW": 1.16, "HSE06-D3(BJ)": 1.57, "spread": "0.41 eV (29%)"}, "reaction_energy_with_the_by_product_in_the_gas_eV": {"r²SCAN+rVV10": 1.27, "rev-vdW-DF2": 1.35, "optB88-vdW": 1.08, "HSE06-D3(BJ)": 1.34, "spread": "0.27 eV (21%)"}, "desorption_barrier_of_the_by_product_eV": {"r²SCAN+rVV10": 0.12, "rev-vdW-DF2": 0.04, "optB88-vdW": 0.17, "HSE06-D3(BJ)": 0.06, "spread": "0.13 eV (108%)"}, "vibrations": "estimated", "log10_prefactor_per_second_at_250_C": 12.8, "notes_on_the_results": {"doubts": ["Its saddle wasn't followed down to the reactants and the products."]}}, "log10_rate_of_the_fastest_reaction_per_site_per_second": {"r²SCAN+rVV10": [-18.3, -14.9, -12.7], "rev-vdW-DF2": [-20.0, -16.4, -13.8], "optB88-vdW": [-15.4, -12.6, -10.7], "HSE06-D3(BJ)": [-20.2, -16.5, -14.0], "spread": [4.8, 3.9, 3.3]}, "notes_on_the_results": {"doubts": ["D3's coefficients for Mo switch near these structures, by a step of about 0.17 eV for each such atom, so HSE06-D3(BJ)'s values are less sure."]}}, "SiO₂": "It wasn't calculated, since this layer isn't shown to stay at any of these temperatures, by any of the methods."}, "precursor_on_a_layer_with_one_molecule_missing": {"oxidised Mo": {"note": "These take the layer as given, though r²SCAN+rVV10 doesn't show it to stay at 150 °C.", "doubts": ["Some of these results are doubtful; see the notes after them."], "not_searched": ["No attack on the inhibitor was searched, since none of the usual sorts suits it and this precursor.", "The clean face's reaction Ru(tmm)(CO)₃ → C₇H₅O₃Ru* + H*, by C–H scission wasn't searched here."], "whole_molecule": {"shortest_distances_Å": {"its H to the face's O": 2.37}, "height_of_its_Ru_above_the_undisturbed_layer's_highest_heavy_atom_Å": -0.1, "bader_charge_of_the_bound_molecule_e": 0.01, "binding_energy_eV": {"r²SCAN+rVV10": -0.79, "rev-vdW-DF2": -0.71, "optB88-vdW": -1.05, "HSE06-D3(BJ)": -0.82, "spread": "0.34 eV (43%)"}, "vibrations": "estimated", "desorption": {"log10_prefactor_per_second_at_250_C": 17.6, "log10_rate_constant_per_second": {"r²SCAN+rVV10": [9.4, 11.0, 12.0], "rev-vdW-DF2": [10.4, 11.8, 12.7], "optB88-vdW": [6.3, 8.5, 9.9], "HSE06-D3(BJ)": [9.1, 10.8, 11.8], "spread": [4.1, 3.3, 2.8]}}}, "fastest_reaction_by_r²SCAN+rVV10_at_250_C": {"equation": "O–H* + Ru(tmm)(CO)₃ → O–Ru(CO)₃(tmm·H)*", "doubts": ["Some of these results are doubtful; see the notes after them."], "sort": "addition of the face's O–H to its tmm ligand and its Ru", "lengths_at_its_top_Å": {"O–H, parting": 1.46, "H–C, forming": 1.29, "Ru–O, forming": 3.18}, "barrier_eV": {"r²SCAN+rVV10": 1.74, "rev-vdW-DF2": 1.66, "optB88-vdW": 1.75, "HSE06-D3(BJ)": 1.77, "spread": "0.11 eV (6%)"}, "top_eV": {"r²SCAN+rVV10": 0.95, "rev-vdW-DF2": 0.95, "optB88-vdW": 0.7, "HSE06-D3(BJ)": 0.95, "spread": "0.25 eV (26%)"}, "vibrations": "calculated and estimated", "log10_prefactor_per_second_at_250_C": 12.7, "notes_on_the_results": {"doubts": ["By r²SCAN+rVV10 at 250 °C its product mostly falls back, so its rate rests on the assumed further step, and would be higher if that is quicker.", "Its saddle wasn't followed down to the reactants and the products.", "The search drew one of the face's own O atoms 2.5 Å up, and the energies include that. No barrier to that was calculated.", "The search drew one of the face's own O atoms 2.6 Å up in the products, and the energies include that. No barrier to that was calculated.", "Other bonds changed too, or an inhibitor was pushed up, and the energies include that."]}}, "log10_rate_of_the_fastest_reaction_per_site_per_second": {"r²SCAN+rVV10": [-12.2, -11.4, -10.8], "rev-vdW-DF2": [-12.3, -12.0, -12.3], "optB88-vdW": [-9.2, -9.1, -8.4], "HSE06-D3(BJ)": [-12.2, -10.7, -11.1], "spread": [3.1, 2.9, 3.9]}, "other_reactions": [{"equation": "Ru(tmm)(CO)₃ → Ru(tmm)(CO)₂* + CO", "doubts": ["Some of these results are doubtful; see the notes after them."], "r²SCAN+rVV10": {"reaction_energy_with_the_by_product_in_the_gas_eV": 0.95}, "notes_on_the_results": {"doubts": ["Its saddle wasn't followed down to the reactants and the products."]}}], "notes_on_the_results": {"doubts": ["D3's coefficients for Mo switch near these structures, by a step of about 0.17 eV for each such atom, so HSE06-D3(BJ)'s values are less sure."]}}, "SiO₂": "It wasn't calculated, since this layer isn't shown to stay at any of these temperatures, by any of the methods."}, "comparison": {"about": "These are calculated steps on ideal slabs, and no forecast of whether or where a film grows, even where the methods agree. A rule that we built on such steps called 22 of 50 published cases of selective deposition rightly (44%), where always saying “no selectivity” gets 25. What follows comes from the same states as the rates above. The precursor's uptake is how often an empty site gains it for at least a second. Where the bound molecule stays that long, every collision is assumed to count, less any that a calculated saddle before that state turns back. Otherwise it's the collisions times the chance of its likeliest reaction that leaves its central atom there. It has a range where a product can fall back or carry that atom off, or where the whole molecule, if it ignored its neighbours, would fill most sites but leaves within a second, as the further step that uses that state up takes a second or no time. Where r²SCAN+rVV10 has a by-product leave within that second, its calculated exit is the further step, and gives no range. By our own criterion the inhibitor stays where a lone molecule takes the layer's form within 100 s at 100 Pa, and then can't return to the gas within a second. A form that loses an H to a metal, or an acidic one to a bare metallic nitride's N or a metal's adsorbed O (whose hop to the metal is assumed), stays instead unless it's over 0.2 eV uphill in free energy, with that H adsorbed or gone as H₂ at 0.1 Pa, and always where we lack the H's energy. The layer is then taken to be complete, unless heat removes one of its molecules, or takes one over the top of a scission on a metal (other than a β hydrogen's), within a second, which may only thin it, and the precursor then has no rate. Nor has it where a form that wouldn't last crosses such a top, or loses one of two fragments other than H, sooner than it returns to the gas. Otherwise, where no form stays the surface is taken to be clean, though a few molecules may still break there, and where only another form does, whose layer wasn't calculated, the precursor has no rate. A layer is full by our own cut-off on what a further molecule gains, and a missing molecule's site is as it was before the inhibitor came. Further bonds, cross-links and reactions of a molecule's leftover ligands are left out, and only a few sorts of loss were searched. A form that has given off a by-product is assumed not to return, though on a hydroxylated oxide it might, by taking a neighbouring OH's proton.", "the_inhibitor's_fate": {"oxidised Mo": {"rev-vdW-DF2": ["reacts too slowly to stay", "reacts too slowly to stay", "has no known fate (its layer's energies and a lone molecule's disagree)"], "optB88-vdW": ["stays", "stays", "stays"]}, "SiO₂": {"r²SCAN+rVV10": ["reacts too slowly to stay", "reacts too slowly to stay", "reacts too slowly to stay"], "rev-vdW-DF2": ["reacts too slowly to stay", "reacts too slowly to stay", "reacts too slowly to stay"], "optB88-vdW": ["reacts too slowly to stay", "reacts too slowly to stay", "reacts too slowly to stay"], "HSE06-D3(BJ)": ["reacts too slowly to stay", "reacts too slowly to stay", "reacts too slowly to stay"], "ωB97M-V": ["reacts too slowly to stay", "reacts too slowly to stay", "reacts too slowly to stay"]}}, "log10_of_the_precursor's_uptake_on_oxidised Mo_over_that_on_SiO₂": {"without the inhibitor": {"r²SCAN+rVV10": [2.9, "0.5 to 4.7"], "rev-vdW-DF2": [1.7, "0.9 to 2.7", "-1.0 to 5.1"], "optB88-vdW": [-0.1, "0.0 to 1.7", "-1.5 to 3.8"], "HSE06-D3(BJ)": [2.7, "2.1 to 3.6", "0.1 to 5.5"]}}, "at_250_C": {"the inhibitor": "By r²SCAN+rVV10, on oxidised Mo the inhibitor stays, and on SiO₂ it reacts too slowly to stay. By rev-vdW-DF2 and HSE06-D3(BJ), on oxidised Mo it reacts too slowly to stay.", "without the inhibitor": "By r²SCAN+rVV10, on oxidised Mo the precursor is taken up by reacting (O–H* + Ru(tmm)(CO)₃ → O–Ru(CO)₃(tmm·H)*), at about 10^-1 s⁻¹. On oxidised Mo a reaction whose path wasn't found could be faster. On SiO₂ the precursor is taken up by reacting (O–H* + Ru(tmm)(CO)₃ → O–Ru(CO)₃(tmm·H)*), at about 10^-4 s⁻¹. Its calculated uptake is at least tenfold faster on oxidised Mo by r²SCAN+rVV10 and HSE06-D3(BJ), but left undecided between the two by rev-vdW-DF2 and optB88-vdW."}}, "run_times": {"about": "Measured hours of all the calculations that this pair draws on, most of which other records share. A card is a GPU.", "programs": ["dft", "dft", "PET-MAD-S 1.6.0", "simple-dftd3 1.7"], "r²SCAN+rVV10": {"core_hours": 1780.64}, "rev-vdW-DF2": {"core_hours": 48.49}, "optB88-vdW": {"core_hours": 47.47}, "HSE06-D3(BJ)": {"core_hours": 302.57, "card_hours": 0.19}, "ωB97M-V": {"core_hours": 55.76, "card_hours": 0.32}, "searches, and other runs": {"core_hours": 593.71, "card_hours": 0.39}}}